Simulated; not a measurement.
{"molecule": "TiCl4(SMe2)", "what": "The cross section and rate for the ionisation of tetrachloro(dimethyl sulfide)titanium by electrons, with its polarisability, in the gas", "formula": "C2H6Cl4STi", "ligands": {"SMe2": "dimethyl sulfide"}, "about": "Each species is calculated as one molecule in vacuum, in its lowest form found. Molecules are chosen to fill series, and some have never been made.", "series": ["The ions of MCl4(SMe2), in the gas", "The ions of Ti(SMe2)X4, in the gas", "The ions of TiCl4L (L neutral), in the gas"], "method": {"structure": "The lowest form found of the neutral, a singlet, from starts that the learned potential OrbMol-v2 proposed. It was relaxed in ωB97X-D3(BJ), in PySCF.", "cross_section": "The binary-encounter-Bethe (BEB) model of Kim and Rudd (Phys. Rev. A 50, 3954), a formula with no fitted constant, on the binding and kinetic energies of Hartree–Fock orbitals from PySCF 2.15.1. Those are in def2-TZVP. The level with the largest share (95%) of the orbital that ωB97X-D3(BJ)'s ion lacks is moved to ωB97M-V's vertical ionisation energy, as is any that lies above that, and the others keep Hartree–Fock's energies, which are often too deep. The rates depend strongly on those levels, so they're rougher than the peak. It's the total over all the ions that a collision gives, but leaves out excitation followed by autoionisation. Orbitals of like energies are listed together. Atoms beyond Ne have that basis uncontracted, and SBKJC core potentials, after Huo and Kim (Chem. Phys. Lett. 319, 576). Ionisation from those cores is left out.", "on_G₀W₀'s_levels": "The same sum, on ωB97X-D3(BJ)'s orbitals in that basis, with their binding energies from PySCF's G₀W₀ (density-fitted, by analytic continuation), and with no level moved. Each estimates a band of the photoelectron spectrum, without spin–orbit coupling, though beyond about 20 eV a real band often breaks up into satellites. Levels that DFT puts deeper than 40 eV only keep DFT's energies, and are marked so. A level's make-up is Löwdin's, in the free atoms' orbitals.", "dipole_and_polarisability": "ωB97M-V without its VV10 term, in PySCF, with all electrons in x2c-TZVPPall and diffuse functions. The polarisability is the electronic part alone, from the dipole in small static fields."}, "checks_against_measurements": ["On 1 measured peak cross section of a transition metal's compound, BEB on Hartree–Fock's levels is off by 0.30 Å² (2.0%), but that is too few to judge. BEB on G₀W₀'s levels is off by 9.7%.", "The rates, and the cross sections away from the peak, aren't checked.", "On 23 measured first photoelectron bands of transition metals' compounds (mostly closed shells), G₀W₀ is off by a mean of 0.25 eV (2.6%) and at most 0.7 eV, which passes the limit of 5% that was set beforehand. Their deeper levels aren't checked.", "On 16 measured polarisabilities (of hydrides, halides, three metallocenes and OsO4), ωB97M-V is off by a mean of 0.31 Å³ (3.6%), which passes the limit of 6% that was set beforehand, as do its trends. It had no case like this one, so this counts as unchecked."], "vertical_ionisation_energy_eV": {"ωB97M-V": 9.78, "PBE0-D3(BJ)": 9.52, "r²SCAN-D4": 9.32, "B2GP-PLYP-D3(BJ)": 9.69}, "Hartree–Fock_orbitals_[binding_eV,kinetic_eV,electrons]": [[10.8, 24.5, 2, "moved to the ionisation energy"], [11.9, 24.9, 4], [12.3, 24.7, 4], [13.4, 23.5, 4], [13.7, 23.9, 4], [14.1, 26.6, 2], [14.3, 31.4, 6], [14.8, 29.1, 2], [15.1, 23.5, 2], [16.4, 26.9, 2], [16.8, 25.6, 2], [17.6, 23.2, 4], [23.2, 25.5, 2], [26.9, 34.1, 2], [29.2, 16.4, 6], [29.6, 16.2, 2], [30.5, 20.0, 2], [54.8, 66.8, 6], [85.3, 37.8, 2], [307.1, 435.9, 4]], "BEB_cross_section_Å²": {"10 eV": 0.035, "12 eV": 0.388, "15 eV": 2.53, "20 eV": 8.23, "30 eV": 16.0, "50 eV": 22.5, "70 eV": 23.7, "100 eV": 23.0, "200 eV": 18.0, "500 eV": 10.4, "1000 eV": 6.3}, "its_peak": {"eV": 72, "Å²": 23.7}, "BEB_rate_coefficient_for_Maxwellian_electrons_m³_per_s": {"kT = 2 eV": {"value": 3.9e-16, "with_the_methods'_highest_and_lowest_ionisation_energies": [3.9e-16, 4.4e-16]}, "kT = 3 eV": {"value": 3.8e-15, "with_the_methods'_highest_and_lowest_ionisation_energies": [3.8e-15, 4e-15]}, "kT = 5 eV": {"value": 2.8e-14, "with_the_methods'_highest_and_lowest_ionisation_energies": [2.8e-14, 2.9e-14]}, "kT = 10 eV": {"value": 1.6e-13, "with_the_methods'_highest_and_lowest_ionisation_energies": [1.6e-13, 1.6e-13]}}, "on_G₀W₀'s_levels": {"G₀W₀_levels_[binding_eV,kinetic_eV,electrons,make-up]": [[10.0, 25.1, 2, "61% S 3p, 26% Cl 3p"], [11.0, 25.4, 4, "98% Cl 3p"], [11.4, 25.2, 4, "75% Cl 3p"], [12.3, 24.3, 4, "90% Cl 3p"], [12.5, 25.8, 4, "80% Cl 3p"], [12.8, 30.1, 2, "78% Cl 3p"], [13.0, 34.1, 6, "66% Cl 3p"], [13.7, 23.8, 2, "67% Cl 3p"], [13.8, 29.9, 2, "51% C 2p, 22% H 1s"], [15.2, 27.3, 2, "59% C 2p, 35% H 1s"], [15.6, 25.9, 2, "52% C 2p, 23% H 1s"], [16.2, 23.3, 4, "53% C 2p, 26% H 1s"], [20.6, 26.7, 2, "29% S 3s, 24% H 1s"], [23.7, 34.9, 2, "52% C 2s, 34% H 1s"], [24.4, 16.6, 6, "92% Cl 3s"], [24.9, 15.8, 2, "78% Cl 3s"], [26.1, 20.3, 2, "36% S 3s, 28% C 2s"], [46.8, 65.5, 6, "98% Ti 3p", "DFT's"], [72.2, 37.2, 2, "98% Ti 3s", "DFT's"], [281.0, 435.5, 4, "99% C 1s", "DFT's"]], "BEB_cross_section_Å²": {"12 eV": 0.673, "15 eV": 4.18, "20 eV": 10.8, "30 eV": 19.7, "50 eV": 26.4, "70 eV": 27.5, "100 eV": 26.3, "200 eV": 20.4, "500 eV": 11.7, "1000 eV": 7.03}, "its_peak": {"eV": 69, "Å²": 27.5}, "BEB_rate_coefficient_for_Maxwellian_electrons_m³_per_s": {"kT = 2 eV": 5.8e-16, "kT = 3 eV": 5.4e-15, "kT = 5 eV": 3.7e-14, "kT = 10 eV": 2e-13}, "agreement": "Its first level, at 10.02 eV, is 2% above ωB97M-V's vertical ionisation energy. Its peak is 16% above that on Hartree–Fock's levels, and its rate at kT = 3 eV is 43% above theirs."}, "in_ωB97M-V": {"dipole_moment_D": 5.15, "mean_polarisability_Å³": 21.5}, "atoms_in_ωB97X-D3(BJ)_Å": "Ti 0.000 0.000 0.000; Cl 0.775 -1.959 0.598; Cl 1.702 0.624 -1.249; Cl -0.144 0.897 2.002; Cl -1.877 -0.687 -0.923; C 0.152 3.568 -0.209; S -0.923 2.296 -0.870; C -2.423 2.633 0.050; H 1.141 3.424 -0.662; H -0.238 4.556 -0.485; H 0.229 3.473 0.883; H -2.807 3.624 -0.228; H -2.228 2.582 1.130; H -3.154 1.864 -0.230", "run_times": ["ωB97X-D3(BJ) relaxations of a neutral species, with its vibrations, and its single points in four functionals and with spin–orbit coupling, and its ions at that structure, its Hartree–Fock orbitals and its dipole in small fields, in PySCF (14 atoms): 1,733 s on 8 vCPUs (Intel Xeon).", "ωB97X-D3(BJ) single points of a neutral and its cation, with the neutral's Hartree–Fock orbitals and G0W0 levels, in PySCF (14 atoms): 342 s on 8 vCPUs (AMD EPYC)."]}